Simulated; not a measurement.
{"material": "amorphous La₂Si₂O₇ on 3C-SiC", "family": "amorphous insulators on silicon, germanium and other cubic channels", "design": {"channel": "3C-SiC", "host": "La", "guest": "Si", "share": 0.5, "nitrogen": 0}, "what": "one cell of amorphous La₂Si₂O₇", "formula": "La18O63Si18", "method": "Quenched from the melt with the learned potential PET-MAD, which also gave the vibrations, and relaxed with its cell in r²SCAN (our DFT code). The gap with vibrations is from one snapshot, so its difference from the gap at rest is noisy. A gap is at Γ. It passes over one filled level for every 20 anions, and up to as many empty ones that are spread over fewer than ten atoms. The optical permittivity is from r²SCAN in VASP.", "check_against_measurements": {"summary": "This method failed its check, against internal photoemission from one group on 12 channels and photoemission from seven groups on silicon. Between channels, a change in the insulator's conduction edge over the channel's valence edge was 0.68 eV off (root mean square), where 0.5 was allowed and predicting no change gives 0.70. A change of insulator was 0.69 eV off for electrons, against 0.64, and 0.87 for holes, against 0.92. Without silica, both were about twice as far off as predicting no change. Against internal photoemission, the conduction edges of insulators other than silica lay 0.5 eV too low on silicon, on average, and 0.5 eV too high on germanium. Barriers for holes were 0.7 eV too high on average, and Al₂O₃'s and HfO₂'s on silicon 0.9 to 2.3 eV too high. Nine of the alloy channels weren't compared, SiGe among them. The channel's gap, which the barrier for electrons subtracts, is unchecked, as are the density, the permittivity and the bonds.", "properties": {}}, "caveats": ["By our own rule, a cell is partly crystallised if its cations' strongest Bragg peak is over half a perfect crystal's. Glassy ones have 0.15 to 0.4 of it, and some lie between.", "The hybrid's gaps of these glasses can miss those of real films by about 2 eV either way. Silica's is 9.9 eV against a measured 8.9 (Afanas'ev and Stesmans, 2000)."], "quench_ps": 13.8, "partly_crystallised": false, "density_g_cm3": 4.462, "optical_permittivity_zz": 3.217, "gap_ev": {"r2scan": 4.658, "hse06": 5.795, "dielectric_dependent_pbe0": 7.106, "dielectric_dependent_pbe0_with_vibrations": 6.799}, "cations": {"La": {"anions_around": 6.889, "median_bond_angstrom": 2.502}, "Si": {"anions_around": 4.0, "median_bond_angstrom": 1.63}}, "largest_force_left_ev_angstrom": 0.048, "structure_from_learned_potential": {"lattice_angstrom": [[11.426, 0.0, 0.0], [0.0, 11.426, 0.0], [0.0, 0.0, 11.426]], "sites_fractional": [["O", 0.1723, 0.0401, 0.7011], ["La", 0.0315, 0.7813, 0.1596], ["La", 0.1152, 0.0578, 0.3591], ["La", 0.2355, 0.6507, 0.8811], ["O", 0.104, 0.5044, 0.87], ["O", 0.2057, 0.4284, 0.6009], ["O", 0.9279, 0.7367, 0.8555], ["La", 0.06, 0.4595, 0.065], ["La", 0.6566, 0.6852, 0.1646], ["Si", 0.6493, 0.1007, 0.0007], ["O", 0.614, 0.9623, 0.987], ["O", 0.7158, 0.5388, 0.294], ["La", 0.4982, 0.0663, 0.2847], ["Si", 0.2888, 0.8558, 0.4501], ["O", 0.7557, 0.3192, 0.8042], ["O", 0.5952, 0.1698, 0.8833], ["O", 0.9939, 0.0792, 0.5677], ["O", 0.4086, 0.0005, 0.0874], ["Si", 0.1369, 0.9006, 0.6743], ["O", 0.8009, 0.348, 0.3696], ["Si", 0.509, 0.903, 0.0661], ["La", 0.0192, 0.4531, 0.6933], ["O", 0.7911, 0.1117, 0.9936], ["O", 0.4059, 0.6382, 0.7814], ["O", 0.9698, 0.6587, 0.6344], ["Si", 0.2736, 0.3134, 0.5516], ["O", 0.0966, 0.045, 0.9501], ["Si", 0.8385, 0.4677, 0.2963], ["O", 0.2028, 0.7934, 0.0354], ["La", 0.1455, 0.4863, 0.3757], ["O", 0.1592, 0.3399, 0.2235], ["O", 0.2826, 0.5336, 0.0541], ["Si", 0.8894, 0.2704, 0.4519], ["O", 0.5802, 0.7341, 0.5829], ["O", 0.5509, 0.8681, 0.1973], ["O", 0.0549, 0.237, 0.7336], ["O", 0.3599, 0.7447, 0.4998], ["La", 0.2836, 0.9526, 0.929], ["O", 0.8461, 0.5186, 0.8628], ["O", 0.3642, 0.2637, 0.6483], ["O", 0.4347, 0.4116, 0.932], ["O", 0.4947, 0.5386, 0.134], ["Si", 0.0962, 0.1483, 0.6333], ["O", 0.6094, 0.0542, 0.5269], ["O", 0.8853, 0.4082, 0.1764], ["O", 0.7821, 0.826, 0.4201], ["La", 0.4454, 0.4475, 0.7328], ["O", 0.9939, 0.8865, 0.6933], ["O", 0.7174, 0.6912, 0.9563], ["La", 0.9332, 0.1183, 0.8507], ["O", 0.9847, 0.3438, 0.5192], ["O", 0.0474, 0.0833, 0.1692], ["Si", 0.6398, 0.1938, 0.5203], ["O", 0.999, 0.2423, 0.0129], ["O", 0.1859, 0.1957, 0.5331], ["O", 0.7895, 0.7952, 0.6761], ["O", 0.9701, 0.9136, 0.3281], ["O", 0.4773, 0.5359, 0.5347], ["O", 0.5986, 0.2394, 0.6555], ["La", 0.4859, 0.4463, 0.3438], ["O", 0.7626, 0.024, 0.3029], ["O", 0.6272, 0.5258, 0.7782], ["O", 0.925, 0.6286, 0.0523], ["O", 0.3837, 0.3436, 0.1547], ["O", 0.8054, 0.4753, 0.6415], ["Si", 0.8288, 0.8985, 0.3042], ["Si", 0.4863, 0.6738, 0.4948], ["Si", 0.2701, 0.2599, 0.1843], ["Si", 0.9215, 0.7615, 0.7159], ["O", 0.3186, 0.5565, 0.3249], ["La", 0.8407, 0.1915, 0.1859], ["Si", 0.4034, 0.4559, 0.0596], ["O", 0.304, 0.1519, 0.2689], ["La", 0.5636, 0.754, 0.7978], ["O", 0.5685, 0.2467, 0.4136], ["La", 0.8072, 0.9772, 0.5599], ["O", 0.6169, 0.1525, 0.1282], ["La", 0.4237, 0.0608, 0.6371], ["O", 0.1153, 0.6147, 0.2104], ["O", 0.4337, 0.939, 0.7797], ["La", 0.328, 0.6954, 0.194], ["O", 0.3194, 0.3443, 0.4241], ["O", 0.4615, 0.7887, 0.9972], ["O", 0.2267, 0.2001, 0.0581], ["O", 0.7591, 0.0932, 0.7401], ["O", 0.7835, 0.2008, 0.525], ["O", 0.1986, 0.8256, 0.7722], ["Si", 0.6774, 0.2038, 0.7719], ["O", 0.1752, 0.8789, 0.5394], ["O", 0.3662, 0.9758, 0.4553], ["O", 0.9508, 0.1831, 0.3594], ["Si", 0.0956, 0.1445, 0.0523], ["Si", 0.7502, 0.4623, 0.7701], ["La", 0.7711, 0.6404, 0.5091], ["O", 0.8193, 0.8169, 0.1889], ["O", 0.2318, 0.846, 0.3211], ["O", 0.5331, 0.6701, 0.36], ["O", 0.9257, 0.5471, 0.3743], ["Si", 0.8486, 0.6454, 0.9356]]}, "structure_after_r2scan": {"lattice_angstrom": [[11.584, 0.043, 0.113], [0.043, 11.198, -0.074], [0.113, -0.074, 11.516]], "sites_fractional": [["O", 0.181, 0.0447, 0.6931], ["La", 0.0259, 0.7876, 0.1568], ["La", 0.1144, 0.0512, 0.3597], ["La", 0.2036, 0.6437, 0.8643], ["O", 0.1029, 0.4688, 0.8727], ["O", 0.2016, 0.4295, 0.6104], ["O", 0.8699, 0.7649, 0.8403], ["La", 0.064, 0.4511, 0.0659], ["La", 0.6431, 0.6915, 0.1707], ["Si", 0.6487, 0.1064, 0.995], ["O", 0.6087, 0.9661, 0.9877], ["O", 0.7139, 0.5429, 0.286], ["La", 0.4944, 0.0798, 0.2885], ["Si", 0.2905, 0.8547, 0.4547], ["O", 0.7621, 0.3269, 0.7901], ["O", 0.606, 0.1723, 0.8738], ["O", 0.0041, 0.0685, 0.5529], ["O", 0.4072, 0.0093, 0.0952], ["Si", 0.1476, 0.9022, 0.6775], ["O", 0.8053, 0.3536, 0.3582], ["Si", 0.5098, 0.9131, 0.0767], ["La", 0.0117, 0.4398, 0.6995], ["O", 0.7893, 0.1079, 0.988], ["O", 0.3932, 0.6265, 0.806], ["O", 0.0349, 0.6582, 0.7058], ["Si", 0.2712, 0.3153, 0.5545], ["O", 0.1087, 0.042, 0.9417], ["Si", 0.8385, 0.4761, 0.2858], ["O", 0.1982, 0.7878, 0.0254], ["La", 0.1424, 0.4947, 0.3807], ["O", 0.1568, 0.3438, 0.2328], ["O", 0.2799, 0.5208, 0.0454], ["Si", 0.8921, 0.2753, 0.4394], ["O", 0.5743, 0.7358, 0.6082], ["O", 0.5545, 0.8858, 0.2065], ["O", 0.0359, 0.2231, 0.7291], ["O", 0.3622, 0.7476, 0.5129], ["La", 0.2924, 0.9488, 0.934], ["O", 0.843, 0.5275, 0.8567], ["O", 0.3632, 0.2593, 0.644], ["O", 0.4498, 0.3941, 0.943], ["O", 0.4832, 0.5407, 0.1393], ["Si", 0.0948, 0.1435, 0.6274], ["O", 0.616, 0.0547, 0.5189], ["O", 0.8815, 0.42, 0.1628], ["O", 0.7505, 0.8299, 0.398], ["La", 0.4447, 0.4348, 0.7478], ["O", 0.0086, 0.8947, 0.7153], ["O", 0.7124, 0.6798, 0.9785], ["La", 0.9362, 0.0905, 0.8534], ["O", 0.9819, 0.3522, 0.5092], ["O", 0.0675, 0.041, 0.1635], ["Si", 0.6451, 0.1966, 0.5154], ["O", 0.9942, 0.2217, 0.0328], ["O", 0.1793, 0.2032, 0.531], ["O", 0.8483, 0.7782, 0.6144], ["O", 0.9506, 0.9114, 0.3371], ["O", 0.4676, 0.5331, 0.5541], ["O", 0.6058, 0.2403, 0.6523], ["La", 0.4753, 0.4531, 0.351], ["O", 0.7596, 0.034, 0.2883], ["O", 0.6228, 0.5276, 0.7815], ["O", 0.9484, 0.6468, 0.0198], ["O", 0.3798, 0.3395, 0.1624], ["O", 0.8047, 0.4992, 0.6378], ["Si", 0.8156, 0.9013, 0.2923], ["Si", 0.4841, 0.673, 0.5194], ["Si", 0.2648, 0.259, 0.1918], ["Si", 0.9405, 0.7624, 0.7161], ["O", 0.3136, 0.5691, 0.3314], ["La", 0.8304, 0.198, 0.1784], ["Si", 0.4023, 0.4483, 0.0624], ["O", 0.2967, 0.1508, 0.2765], ["La", 0.5503, 0.7419, 0.8199], ["O", 0.5729, 0.2551, 0.4141], ["La", 0.8197, 0.9758, 0.538], ["O", 0.6154, 0.1645, 0.1204], ["La", 0.4357, 0.0536, 0.6404], ["O", 0.1135, 0.6162, 0.2065], ["O", 0.4428, 0.9376, 0.7894], ["La", 0.3126, 0.6907, 0.1785], ["O", 0.3165, 0.35, 0.428], ["O", 0.465, 0.7896, 0.0189], ["O", 0.2205, 0.1992, 0.0672], ["O", 0.772, 0.0929, 0.7291], ["O", 0.7873, 0.2055, 0.514], ["O", 0.22, 0.8317, 0.7691], ["Si", 0.6896, 0.2054, 0.763], ["O", 0.1726, 0.871, 0.5407], ["O", 0.364, 0.9785, 0.4616], ["O", 0.9527, 0.184, 0.3466], ["Si", 0.0983, 0.1277, 0.0571], ["Si", 0.749, 0.4734, 0.764], ["La", 0.7482, 0.6422, 0.4887], ["O", 0.8176, 0.8194, 0.1754], ["O", 0.2375, 0.8428, 0.3265], ["O", 0.5471, 0.6627, 0.391], ["O", 0.9212, 0.5588, 0.3631], ["Si", 0.8423, 0.6549, 0.9319]]}, "run_times": ["r²SCAN and HSE06 on the channel's crystal in our DFT code (8 atoms): 9 s on 16 vCPUs (AMD EPYC).", "melt, quench and vibrations of the glass with PET-MAD, 6 runs (99 atoms): 2,179 to 2,580 s each on 4 vCPUs (AMD EPYC).", "r²SCAN relaxation of the glass in our DFT code, 6 runs (99 atoms): 121 to 336 s each on 16 vCPUs (AMD EPYC, Intel Xeon).", "levels of the glass in our DFT code, once with HSE06 and twice with dielectric-dependent PBE0, 6 runs (99 atoms): 197 to 767 s each on 16 vCPUs (AMD EPYC, Intel Xeon).", "melt and quench of the insulator on the channel with PET-MAD, 10 runs (227 atoms): 1,191 to 1,538 s each on 16 vCPUs (AMD EPYC, Intel Xeon).", "r²SCAN relaxation of the stack in our DFT code, 10 runs (227 atoms): 80 to 244 s each on 16 vCPUs (AMD EPYC, Intel Xeon)."]}